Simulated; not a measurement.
{"formula": "MgMn3CrO8", "space_group": "Cm", "property": "magnetic ground state among collinear orders", "method": {"name": "r²SCAN+U (U = 1.7 eV on Mn and 1 eV on Cr)", "program": "dft", "known_error": "On oxides and halides with a U in our tests, it told rightly whether a magnet has a net moment or is an antiferromagnet in 158 of 184, missed measured ordered moments by 0.3 μB on average, and gave an order to 10 of 11 that really have none. Its competing phases and elements may have used one too. Put on one zero, their energies agreed within 0.13 meV per atom in nine of ten, but about one magnetic run in fifty ended in another state."}, "notes": ["The moments are spins alone, and a site's is that within a sphere whose radius is about 0.4 of its atom's shortest bond.", "A label such as Mn1 counts that element's sites, in the structure's order.", "In our tests on oxides, the gap in r²SCAN with a U missed measured ones by 0.5 eV on average, and was about as often too wide as too narrow."], "caution": "Some of these results are doubtful; see the notes after them.", "values": {"magnetic_order": "antiferromagnetic", "kind_of_order_is_decided_in_this_method": true, "net_moment_μB_per_formula_unit": 0.0, "site_moments_μB": {"Mn1": [3.35, -3.35], "Mn2": [2.66, -2.66], "Cr": [2.42, -2.42], "O1": [0.06, -0.06], "O3": [0.07, -0.07], "O4": [0.04, -0.04], "O6": [0.05, -0.05]}, "list_of_orders": [{"order": "the ground state's order (spins opposed in none of the Mn2–Mn2 pairs at 2.81 Å, none of the Cr–Mn1 pairs at 2.87 Å, all at 2.96 Å and all of the Cr–Mn2 pairs at 2.97 Å)", "energy_meV_per_magnetic_atom": -4.5}, {"order": "Cr opposed to Mn (spins opposed in none of the Mn2–Mn2 pairs at 2.81 Å, all of the Cr–Mn1 pairs at 2.87 Å, all at 2.96 Å and all of the Cr–Mn2 pairs at 2.97 Å)", "energy_meV_per_magnetic_atom": -2.7}, {"order": "spins opposed in none of the Mn2–Mn2 pairs at 2.81 Å, all of the Cr–Mn1 pairs at 2.87 Å, none at 2.96 Å and none of the Cr–Mn2 pairs at 2.97 Å", "energy_meV_per_magnetic_atom": -0.6}, {"order": "parallel spins", "energy_meV_per_magnetic_atom": 0}, {"order": "spins opposed in all of the Mn2–Mn2 pairs at 2.81 Å, all of the Cr–Mn1 pairs at 2.87 Å, all at 2.96 Å and half of the Cr–Mn2 pairs at 2.97 Å", "energy_meV_per_magnetic_atom": 8.5}]}, "structure": {"cell": {"a": 10.148, "b": 5.749, "c": 5.814, "beta": 123.03}, "sites": [["Mg", "2a", 0, 0, 0], ["Mn", "2a", 0.3842, 0, 0.1288], ["Mn", "4b", 0.1314, 0.2557, 0.6225], ["Cr", "2a", 0.3836, 0, 0.6217], ["O", "2a", 0.1268, 0, 0.838], ["O", "2a", 0.1464, 0, 0.4118], ["O", "2a", 0.6156, 0, 0.8245], ["O", "2a", 0.6452, 0, 0.4271], ["O", "4b", 0.3618, 0.2271, 0.8609], ["O", "4b", 0.4125, 0.2239, 0.3963]], "relaxed_in": "r²SCAN+U (U = 1.7 eV on Mn and 1 eV on Cr)", "starting_structure": "a calculated one from the Materials Project"}, "ground_state": {"method": "r²SCAN+U", "program": "dft", "energy_above_hull_meV_per_atom": 47}, "notes_on_the_results": {"notes": ["By their coarse meshes of k-points, the list's energies can be several meV off.", "Learned potentials relaxed some other structures of this formula and put them higher, and DFT didn't calculate them, so one may still be lower.", "Spins are parallel out to 2.88 Å, and opposed in all of the Cr–Mn1 pairs at 2.94 Å and in all of the Cr–Mn2 pairs at 2.95 Å.", "This is the lowest state found from 18 collinear starts. The list's distances and energies, per Mn or Cr atom, are from rougher runs with fewer k-points, on the structure relaxed from parallel spins. With the two compared states relaxed and with the full k-points, this state lies 5.5 meV per Mn or Cr atom below parallel spins. The list leaves out further states, from +0.2 up.", "The electrons with a U may settle in several states, and this is the lowest that a search found in this cell."]}}